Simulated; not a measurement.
{"formula": "Dy2ZrS5", "space_group": "Pnma", "property": "band gap under pressure", "method": {"name": "r²SCAN, from cells of slightly less and more volume with the shape and atoms relaxed, at 0 K", "program": "our DFT code", "known_error": "In our tests of r²SCAN on nine mostly stiff crystals without moments, the gap's dE/d ln V was on average 1.0 eV from the measured one and its dE/dP 7 meV per GPa, though a soft crystal's error per GPa can be many times that; none of those tests used our PAW files with 4f in the core."}, "notes": ["With 4f held in the core, the band edges are those of the other electrons, and the real crystal may have a 4f level between them.", "The remaining notes are on the crystal's structure and ground state.", "Dy is calculated as trivalent, with its 4f electrons held in the core, so their moment and levels are left out. Its PAW file is pslibrary's, regenerated with an added f projector that was set by agreement with VASP.", "The gap in r²SCAN is typically 20 to 30% too narrow, by our tests."], "structure": {"cell": {"a": 11.579, "b": 7.734, "c": 7.252}, "sites": [["Dy", "8d", 0.1791, 0.0026, 0.0203], ["Zr", "4c", 0.494, 0.25, 0.0777], ["S", "4c", 0.2083, 0.25, 0.3081], ["S", "4c", 0.3182, 0.25, 0.8303], ["S", "4c", 0.4971, 0.25, 0.4496], ["S", "8d", 0.0952, 0.0368, 0.66]], "relaxed_in": "r²SCAN", "starting_structure": "a calculated one from the Materials Project"}, "values": {"gap_slope_with_pressure_meV_per_GPa": -16.0, "gap_slope_with_log_volume_eV": 1.46, "least_direct_gap_slope_with_log_volume_eV": 1.46, "hydrostatic_bulk_modulus_GPa": 91.3}, "ground_state": {"method": "r²SCAN", "program": "our DFT code", "energy_above_hull_meV_per_atom": 0, "band_gap_eV": 1.53, "magnetic_order_without_4f_moments": "none"}, "notes_on_the_results": {"notes": ["With 2% less and more volume (steps of 0.02 in ln V), and the shape and atoms relaxed, the pressure changes by +1.90 and −1.75 GPa, which is a bulk modulus of 91.3 GPa. Each 1% of volume changes a by 0.41%, b by 0.24% and c by 0.35%.", "The r²SCAN gap changes by −30 meV when squeezed and by +29 meV when stretched, so dE/d ln V is 1.46 eV and dE/dP is −16.0 meV per GPa.", "The gap stays direct, so the least direct gap has nearly the same slope."]}, "run_times": {"this_property": ["Our DFT code, r²SCAN relaxation in a fixed cell, 6 runs (32 atoms, 72 k-points): from 24 s (3 steps) to 80 s (4 steps) on 16 vCPUs (AMD EPYC), summing to 4.9 min.", "Our DFT code, r²SCAN single point with band energies, 3 runs (32 atoms, 18 k-points, bands at 33 k-points): 14 to 21 s each on 16 vCPUs (AMD EPYC), summing to 54 s.", "Together these used 93 vCPU-minutes."]}}